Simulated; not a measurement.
{"formula": "TlPuBr4", "space_group": "C2/m", "property": "effective masses", "method": {"name": "r²SCAN+rVV10 without spin–orbit coupling or phonons, as the bare bands' conductivity masses, averaged over each edge's carriers at 300 K", "program": "The DFT code and BoltzTraP2 26.3.1"}, "notes": ["The layers lie in the bc plane.", "A carrier's mass is the harmonic mean over directions.", "The distance to the next band is the least at one k-point, among the states within 0.1 eV of the edge.", "A density-of-states mass is that of one band with both spins which would hold as many carriers.", "The moments are held in their order, which a real crystal may have lost at 300 K. Another order, even of nearly the same energy, can halve or double a heavy mass.", "Values are capped at 50 mₑ. A heavier mass is only rough, and the interpolation's noise can make it far too light.", "In reality an actinide's 5f bands are much changed by spin–orbit coupling and by correlation, which are left out, so the figures for any edge that is made of them are only a rough guide.", "Coordinates of k are in the reciprocal axes of the conventional cell.", "The remaining notes are on the crystal's structure and ground state.", "A partly filled 5f shell has several states in r²SCAN, and a calculation can end in one that is up to 0.1 eV per atom above the lowest, with another gap and another ranking of the magnetic orders.", "r²SCAN puts the filled 5f levels of plutonium too high and the empty ones too low, so the real gap may be much wider than r²SCAN's, as it was by 1.5 to 2 eV in our tests of three dioxides.", "With spin–orbit coupling a gap in r²SCAN+rVV10 is usually too narrow, so it needn't be nearer the real one than the gap without.", "r²SCAN+rVV10 can choose the wrong magnetic order, or give one to a crystal that really has none."], "caution": "Some of these results are doubtful; see the notes after them.", "values": {"electron_mass_mₑ": 7.4, "electron_masses_by_direction_mₑ": {"along b": 2.5, "along a": "over 50", "normal to the ab plane": "over 50"}, "electron_mass_within_layers_mₑ": 5.1, "electron_density_of_states_mass_mₑ": 8.2, "effective_density_of_conduction_states_at_300_K_per_cm3": 5.9e+20, "conduction_bottom_at": "near k = (0, 0.48, 0)", "distance_to_the_next_conduction_band_of_its_spin_eV": 0.24, "distance_to_the_conduction_bottom_of_the_other_spin_eV": 1.67, "hole_mass_mₑ": 50, "hole_masses_by_direction_mₑ": {"along b": 22, "at 3° from [10−1]": "over 50", "at 23° from [101]": "over 50"}, "hole_mass_within_layers_mₑ": 38, "hole_density_of_states_mass_mₑ": 19, "effective_density_of_valence_states_at_300_K_per_cm3": 2.1e+21, "valence_top_at": "zone-boundary point k = (0.5, 0.5, 0)", "distance_to_the_next_valence_band_of_its_spin_eV": 0.01, "distance_to_the_valence_top_of_the_other_spin_eV": 1.01}, "structure": {"cell": {"a": 11.842, "b": 4.483, "c": 8.395, "beta": 105.65}, "sites": [["Tl", "2a", 0, 0, 0], ["Pu", "2d", 0, 0.5, 0.5], ["Br", "4i", 0.127, 0, 0.4075], ["Br", "4i", 0.3612, 0, 0.1686]], "relaxed_in": "r²SCAN+rVV10", "starting_structure": "a calculated one from the Alexandria database"}, "ground_state": {"method": "r²SCAN+rVV10", "program": "dft", "energy_above_hull_meV_per_atom": 75, "magnetic_order": "ferromagnetic", "kind_of_order_is_decided_in_this_method": false}, "notes_on_the_results": {"notes": ["Electrons, whose edge lies at a point near k = (0, 0.48, 0): 2.54 mₑ along b, 74 along a and 900 normal to the ab plane, with a harmonic mean of 7.36. Within the layers the mass runs from 2.54 mₑ along b to 460 along c, with a harmonic mean of 5.06, or 4.84 with the heavier counted as 50. Their density-of-states mass, that of one band with both spins which would hold as many carriers as all their valleys do, is 8.18 mₑ. At the edge's own wavevector, the next band of its spin lies 0.33 eV higher. Among the states within 0.1 eV of the edge, that vertical distance falls to about 0.24 eV. The other spin's edge lies about 1.67 eV higher.", "The valence band comes within 0.02 eV of its top at a point near k = (0, 0.48, 0) too.", "Holes, whose edge lies at the zone-boundary point k = (0.5, 0.5, 0): 22.5 mₑ along b, 98 at 3° from [10−1] and 170 at 23° from [101], with a harmonic mean of 49.6. Within the layers the mass runs from 22.5 mₑ along b to 130 along c, with a harmonic mean of 38.3, or 31.0 with the heavier counted as 50. Their band comes within 0.02 eV of that edge at a point near k = (0, 0.48, 0), where the gap counts as direct. Their density-of-states mass, that of one band with both spins which would hold as many carriers as all their valleys do, is 19.3 mₑ. At the edge's own wavevector, the next band of its spin lies 0.02 eV lower. Among the states within 0.1 eV of the edge, that vertical distance falls to about 0.01 eV. The other spin's edge lies about 1.01 eV lower.", "The gap of these bands, 0.89 eV, is well under HSE06's, 2.91, so their edges may be other states than the real ones, or have other shapes.", "The remaining notes are on the crystal's structure and ground state.", "The ground state's moments on plutonium are the spins alone, without the orbital moments that spin–orbit coupling brings. The real moments on plutonium, and their order, may be quite different, or they may vanish.", "The magnetic order is undecided, since the lowest states are too close to rank with confidence.", "The gap depends on the order: in r²SCAN+rVV10 and on the same k-points, another state, with opposed spins and no net moment, has a gap that is 0.18 eV wider."], "on_the_method": {"known_error": "We have no test on magnets or on bands as narrow as its electrons' and holes', whose masses depend strongly on the functional, and whose real carriers often hop as small polarons."}}, "run_times": {"this_property": ["r²SCAN+rVV10 single point with band energies, 4 runs (6 atoms, 240 k-points, spin-polarised): from 42 s (bands at 72 k-points) to 68 s (bands at 320 k-points) on 16 vCPUs (Intel Xeon), summing to 3.7 min.", "BoltzTraP2, band interpolation and Boltzmann transport (6 atoms, 6 bands, 327 irreducible k-points): 4 s on 4 vCPUs (AMD EPYC).", "Together these used 60 vCPU-minutes."]}}